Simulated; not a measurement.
{"formula": "RuSi", "space_group": "Pm-3m", "property": "Seebeck coefficient against doping and temperature", "of": {"carriers": "holes"}, "method": {"name": "Boltzmann equation at a constant relaxation time, on HSE06's bands with spin–orbit coupling, as our own script fitted them to its levels and r²SCAN's", "program": "The DFT code and BoltzTraP2 26.3.1", "known_error": "In our tests on five undoped semimetals at 300 K, it had the wrong sign in two, and missed the measured coefficients by 8 to 79 μV/K, while it gave another, Fe₂VAl, a false gap of about 1 eV. In later tests with the DFT code on ScAs and WSi₂, whose bands overlap by over 1 eV, it had the right signs, and missed their small coefficients by up to 7 μV/K. Our only test on a doped crystal whose bands overlap by over 0.1 eV in r²SCAN was Cu₃SbSe₄, which is really a semiconductor, and there it missed measured coefficients by up to 370 μV/K."}, "notes": ["Each mass is that of one parabolic band with as many holes and the same conductivity or Seebeck coefficient. Those are of the holes alone, and count the undoped crystal's own among them.", "While one sign of carrier conducts, the coefficient depends on how the relaxation time changes with energy, and not on its length. The second set of values has scattering in proportion to the density of states, which in doped crystals missed measurements by more, nearly always falling short, and sometimes had the wrong sign. Among undoped semimetals it had the measured sign in CoSi, NbP, NbAs, TaAs and ScAs, but on r²SCAN's bands not in Fe₂VAl.", "Doping only moves the Fermi level in the static crystal's bands, which is crude at 10²¹ per cm³. Phonon drag and polarons are left out, and whether the crystal can be so doped or so heated isn't calculated.", "The remaining notes are on the crystal's structure and ground state.", "A real form can lie above another if it is made at high pressure or temperature. DFT can also misrank two forms, as r²SCAN puts rutile above anatase, and hcp Co above bcc."], "caution": "Some of these results are doubtful; see the notes after them.", "structure": {"cell": {"a": 2.913}, "sites": [["Ru", "1a", 0, 0, 0], ["Si", "1b", 0.5, 0.5, 0.5]], "relaxed_in": "r²SCAN", "starting_structure": "a calculated one from the Materials Project"}, "values": {"net_doping_per_cm3": [1e+18, 1e+19, 1e+20, 1e+21], "seebeck_coefficient_microvolt_per_K": {"300 K": [-9, -9, -9, -8], "600 K": [-14, -14, -14, -11], "900 K": [-14, -14, -14, -10]}, "seebeck_coefficient_with_scattering_by_density_of_states_microvolt_per_K": {"300 K": [-2, -2, -1, -9], "600 K": [-5, -5, -5, -17], "900 K": [-10, -11, -11, -19]}, "conductivity_over_relaxation_time_1e18_per_ohm_m_s": {"300 K": [740, 740, 730, 620], "600 K": [730, 730, 730, 640], "900 K": [730, 730, 720, 670]}, "undoped_seebeck_coefficient_microvolt_per_K": {"300 K": -9, "600 K": -14, "900 K": -14}, "undoped_seebeck_coefficient_with_scattering_by_density_of_states_microvolt_per_K": {"300 K": -2, "600 K": -5, "900 K": -10}, "undoped_conductivity_over_relaxation_time_1e18_per_ohm_m_s": {"300 K": 740, "600 K": 730, "900 K": 730}, "undoped_carriers_of_each_sign_per_cm3": {"300 K": 1.7e+21, "600 K": 1.8e+21, "900 K": 1.8e+21}, "fermi_level_below_the_valence_band_top_eV": {"300 K": [1.04, 1.04, 1.05, 1.17], "600 K": [1.04, 1.04, 1.05, 1.16], "900 K": [1.04, 1.04, 1.05, 1.16]}, "conductivity_mass_in_electron_masses": {"300 K": [0.23, 0.23, 0.24, 0.25], "600 K": [0.23, 0.23, 0.23, 0.24], "900 K": [0.23, 0.23, 0.23, 0.23]}, "seebeck_mass_in_electron_masses": {"300 K": [0.27, 0.28, 0.36, 0.61], "600 K": [0.46, 0.46, 0.48, 0.91], "900 K": [0.62, 0.62, 0.64, 0.98]}, "overlap_of_these_bands_eV": 1.79}, "ground_state": {"method": "r²SCAN", "program": "dft", "energy_above_hull_meV_per_atom": 10, "magnetic_order": "none"}, "notes_on_the_results": {"notes": ["The bands are r²SCAN's, corrected by a fit to HSE06's own levels at 68 k-points. Near the edges the fit misses a point that is left out of it by about 7 meV, on average.", "The bands have an overlap of 1.79 eV, against an overlap of 1.33 eV in r²SCAN with spin–orbit coupling. A narrow gap or an overlap can change much with the method, and these results with it.", "Within 0.3 eV of their top, the valence bands have maxima at a point near k = (0.5, 0.5, 0.46) (6 valleys) and at R (one valley, 0.01 eV lower). Here k is in the reciprocal axes of the conventional cell. Valleys with a barrier of under 15 meV between them count as one.", "BoltzTraP2 interpolated the bands from 779 k-points that symmetry leaves distinct, and misses further points in and around the overlap by about 11 meV.", "If the real crystal has a gap, even HSE06 may leave it too narrow or closed, since the structure was relaxed without one, which can move the bonds that set it.", "The undoped crystal's own electrons and holes change the coefficient by 10 μV/K or more up to 10²¹ per cm³ at 300 K, up to 10²¹ at 600 K and up to 10²¹ at 900 K, and the second set's often at heavier doping and lower temperature too. Those values, of which some even have their sign reversed, hang on the overlap, and on giving electrons and holes the same relaxation time.", "The undoped values hang on the overlap, and the coefficient above all on the assumption that electrons and holes have the same relaxation time.", "No doping that was calculated gives the coefficient the carriers' own sign, so they have no power factor.", "The remaining notes are on the crystal's structure and ground state.", "The crystal lies 10 meV per atom above another structure of this formula, one from the Materials Project in space group P2_13."]}, "run_times": {"this_property": ["r²SCAN+SOC single point with band energies, 8 runs (2 atoms, 2,048 k-points): from 6 s (bands at 13 k-points) to 17 s (bands at 70 k-points) on 4 vCPUs, summing to 82 s.", "Gaussian-process model of a hybrid's correction to the bands, 3 runs: 2 s each on 4 vCPUs (AMD EPYC), summing to 6 s.", "HSE06+SOC single point with band energies, 2 runs (2 atoms, 7×7×7 k-mesh, light settings): 88 s (bands at 20 k-points) and 2.4 min (bands at 28 k-points) on 16 vCPUs (AMD EPYC).", "BoltzTraP2, band interpolation and Boltzmann transport (2 atoms, 5 bands, 779 irreducible k-points): 82 s on 4 vCPUs (AMD EPYC).", "BoltzTraP2, band interpolation and search for valleys (2 atoms, 5 bands, 779 irreducible k-points): 75 s on 4 vCPUs (AMD EPYC).", "Together these used 78 vCPU-minutes."]}}